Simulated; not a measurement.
{"formula": "K2YbMgBi2", "space_group": "P-4m2", "property": "band gap", "method": {"name": "HSE06, without phonons or spin–orbit coupling, but for the values that name the coupling", "program": "dft", "known_error": "In our tests on two compounds of divalent ytterbium, HSE06's gap without spin–orbit coupling was 0.3 and 0.85 eV narrower than the measured one."}, "notes": ["HSE06's band edges were sought on its k-mesh, at points where the ground state's bands lie at or near their edges, and where its own levels pointed to a narrower gap. So a place that symmetry doesn't fix is usually taken from those bands, and is only rough.", "The change that spin–orbit coupling makes to the gap is from HSE06 made self-consistent with it.", "HSE06 puts ytterbium's filled 4f levels too high, so a gap that starts from them is too narrow, and far too narrow with the coupling.", "Coordinates of k are in the reciprocal axes of the conventional cell.", "The remaining notes are on the crystal's structure and ground state.", "r²SCAN binds trivalent Yb too weakly, by about 0.6 eV for each Yb atom beyond its usual error, and divalent YbCl₂ by 0.4, in our tests against measurement.", "r²SCAN puts ytterbium's filled 4f states too high, so the real gap may be much wider than r²SCAN's.", "The ground state's two gaps alone don't show whether spin–orbit coupling has inverted the bands."], "caution": "Some of these results are doubtful; see the notes after them.", "values": {"band_gap_eV": 1.11, "gap_type": "indirect", "valence_top_at": "near k = (0.18, 0.18, 0)", "conduction_bottom_at": "Γ", "least_direct_gap_eV": 1.15, "least_direct_gap_at": "Γ", "band_gap_with_spin_orbit_eV": 0.68, "least_direct_gap_with_spin_orbit_eV": 0.71}, "structure": {"cell": {"a": 5.054, "c": 8.433}, "sites": [["K", "2g", 0, 0.5, 0.3568], ["Yb", "1a", 0, 0, 0], ["Mg", "1b", 0.5, 0.5, 0], ["Bi", "2g", 0, 0.5, 0.789]], "relaxed_in": "r²SCAN+rVV10", "starting_structure": "a calculated one from the Open Quantum Materials Database"}, "ground_state": {"method": "r²SCAN+rVV10", "program": "dft", "energy_above_hull_meV_per_atom": 0, "band_gap_eV": 0.15, "band_gap_with_spin_orbit_eV": 0.05, "magnetic_order": "none"}, "notes_on_the_results": {"notes": ["In so narrow a gap the coupling may have inverted the bands, which this calculation doesn't check."]}, "run_times": {"this_property": ["HSE06 single point with band energies (6 atoms, 64 k-points, bands at 2 k-points): 55 s on 16 vCPUs (AMD EPYC).", "HSE06+SOC single point with band energies, 2 runs (6 atoms, 64 k-points): 4.3 min (bands at 2 k-points) and 6.6 min (bands at 3 k-points) on 16 vCPUs (AMD EPYC).", "Together these used 3.2 vCPU-hours."]}}